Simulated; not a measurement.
{"step": "SiI2OCH(CH2N(CH3)2)(CH3)* → SiIOCH(CH2N(CH3)2)(CH3)* + I*", "face": "NiSi₂(111)", "about": "Part of a network of reactions for the thermal atomic layer deposition of NiSi2 on itself. The slab was cut from the crystal at rev-vdW-DF2's lattice (a = 5.437 Å), and is 10.9 Å thick, with its lowest 50% of atoms held and Si outermost. In rev-vdW-DF2 it had the lowest surface energy of 18 endings of 9 low-index faces that aren't polar, each in its smallest cell, at chemical potentials midway between those of the film's equilibria with its two neighbouring solids. In rev-vdW-DF2's tests of this slab with Cl, CO and an adatom, a finer k-mesh than the energies' moved an energy of adsorption by up to 0.02 eV (2.5%), a wider cell (where the site was the same) by 0.009 eV (1.1%), and more held layers by 0.01 eV (1.2%), where the percentages are of those energies' mean size.", "method": "Plane-wave PAW DFT in our DFT code. rev-vdW-DF2 made the structures and vibrations, from starts that learned potentials proposed, and r²SCAN+rVV10, optB88-vdW and RPBE are single points on those structures. optB88-vdW is close kin to rev-vdW-DF2, so their agreement shows little, and RPBE has no dispersion, so it binds large fragments too weakly. A star marks what is adsorbed. Each fragment is alone in its cell on a clean face, where a film that grows is crowded and rough. Energies are electronic, with no zero-point energy unless they say so. The slab is Ni48Si96, with its lowest 72 atoms held, in a cell of 1.54 nm² by 30 Å, with a dipole correction. Its k-mesh is 2×2 shifted for structures and 2×2 shifted for energies, which are extrapolated from a Gaussian smearing of 0.2 eV. Each energy had a search for lower electronic states. rev-vdW-DF2's also tested for a magnet, and the other methods have spin only where it found one. Wavenumbers are with the slab held still, so by the reduced mass the stretch of a bond to one of its atoms is too low, by up to about half where that atom is much the lighter. Reactants and products are each at their lowest found, and apart, from runs that aren't among those timed here. Atoms count as bonded within 1.22 times the sum of their covalent radii plus 0.1 Å, and hollows of different stacking aren't told apart.", "search": "The learned potential PET-MAD began 18 scans and 40 guesses with the bonds half made, and refined the lowest, which it also tried at 24 other places. Another learned potential climbed from 32 copies of the lowest tops. DFT tried 4 of the lowest paths, and a lower one may exist. Moves between sites and conformers are taken to be faster than the step. One calculator jumped between all these structures, which is the likely cause of any warning on its trajectory's energy.", "known_errors": ["Against 15 barriers of small molecules on Ru, Rh, Ir and NiAl, derived from measurements (three are those of functionals that match molecular beams, one of them RPBE), the mean absolute error was 0.41 eV (46% of the mean size) in rev-vdW-DF2, 0.50 (55%) in r²SCAN+rVV10, 0.35 (39%) in optB88-vdW and 0.16 (18%) in RPBE. On average rev-vdW-DF2 put the 7 from the gas 0.56 eV (77%) too low, the 5 splittings on the surface 0.29 eV (31%) too low and the 3 recombinations 0.28 eV (22%) too high. In rev-vdW-DF2, 29 differences between them of over 0.2 eV (0.87 on average) were 58% off, and 86% had the right sign. So rev-vdW-DF2 missed our pass mark (0.2 eV and 25%, with differences under 50% off and 85% right in sign). RPBE met it. Trends between faces are barely tested. No measured case had a halogen, a precursor or a large ligand, or was on Mo or a silicide.", "A random 162 steps were searched again on PET-MAD alone, about three times as hard and from another seed. In rev-vdW-DF2 its top was over 0.1 eV lower (about 14% of a typical barrier) in 24, and that much higher in 11. Only 10 of the lower ones were converged saddles that lead to the products, and those were at most 0.5 eV lower.", "As a test of the program alone, VASP made r²SCAN+rVV10 single points on the same structures for 1099 steps of smaller fragments without spin. Its barriers differed from our DFT code's by a mean 0.004 eV (0.6% of their mean size), and by at most 0.03."], "outcome": "The top is a saddle that was converged on DFT's forces, with a negative curvature along its mode. DFT relaxations from its two sides gave the structures before and after it. Those could stop at 0.05 eV/Å, so either may be a shelf and no true minimum.", "top_above_the_reactants_eV": {"rev-vdW-DF2": 0.57, "r²SCAN+rVV10": 0.73, "optB88-vdW": 0.55, "RPBE": 0.61, "range": "0.18 eV, 29% of their mean size (0.18 eV without RPBE)"}, "reaction_energy_eV": {"rev-vdW-DF2": 0.02, "r²SCAN+rVV10": 0.03, "optB88-vdW": 0.05, "RPBE": -0.09, "range": "0.14 eV, of values near zero (0.03 eV without RPBE)", "signs": "differ, but only by RPBE's"}, "rates": {"about": "By transition-state theory, at kT/h over the highest in free energy of the top and the two sides, with no tunnelling, diffusion or count of equivalent paths. Where two fragments meet, a constant is per site, and is to be multiplied by both coverages. The adsorbate's atoms vibrate harmonically on a rigid slab, with imaginary modes and those under 50 cm⁻¹ raised to that, which understates the entropy of what is loosely bound.", "°C": [200, 300, 400], "forward": {"rev-vdW-DF2_zero_point_change_to_the_top_eV": -0.03, "rev-vdW-DF2_prefactor_over_the_top_at_300_°C_per_s": "5.4e+12", "log10_rate_constant_per_s": {"rev-vdW-DF2": [7.0, 8.0, 8.7], "r²SCAN+rVV10": [5.2, 6.6, 7.5], "optB88-vdW": [7.1, 8.1, 8.8], "RPBE": [6.5, 7.6, 8.4], "range": [1.9, 1.5, 1.3], "range_without_RPBE": [1.9, 1.5, 1.3]}}, "backward": {"rev-vdW-DF2_zero_point_change_to_the_top_eV": -0.01, "rev-vdW-DF2_prefactor_over_the_top_at_300_°C_per_s": "4.2e+12", "log10_rate_constant_per_s": {"rev-vdW-DF2": [6.9, 7.9, 8.6], "r²SCAN+rVV10": [5.3, 6.6, 7.5], "optB88-vdW": [7.4, 8.3, 9.0], "RPBE": [5.3, 6.6, 7.5], "range": [2.1, 1.7, 1.5], "range_without_RPBE": [2.1, 1.7, 1.5]}}}, "in_rev-vdW-DF2": {"apart": {"SiI2OCH(CH2N(CH3)2)(CH3)*": "N to 1 Si; Si to 1 Si", "SiIOCH(CH2N(CH3)2)(CH3)*": "N to 1 Si; Si to 1 Ni and 2 Si", "I*": "I to 1 Si"}, "along_the_path": {"before": {"eV_against_the_top_on_the_structures_mesh": -0.57, "parting_Si20–I21_Å": 2.49, "bonded": "N to 1 Si; Si to 1 Si"}, "top": {"eV_against_the_top_on_the_structures_mesh": 0.0, "parting_Si20–I21_Å": 3.21, "bonded": "N to 1 Si; Si to 1 Si; I to 1 Si"}, "after": {"eV_against_the_top_on_the_structures_mesh": -0.19, "parting_Si20–I21_Å": 3.88, "bonded": "N to 1 Si; Si to 1 Si; I to 1 Si (×2)"}}, "at_the_top": {"bonds_to_the_slab_Å": {"N10–Si(s)": [2.18], "Si20–Si(s)": [2.41], "I21–Si(s)": [2.63]}, "own_bonds_Å": {"C1–C5": 1.52, "C5–C7": 1.52, "C7–N10": 1.5, "N10–C11": 1.49, "N10–C15": 1.49, "C5–O19": 1.45, "O19–Si20": 1.67, "Si20–I22": 2.57}, "bader_charge_e": -0.39, "bader_charges_e": {"C1": 0.02, "C5": 0.47, "C7": 0.28, "N10": -1.06, "C11": 0.27, "C15": 0.28, "O19": -1.34, "Si20": 1.18, "I21": -0.36, "I22": -0.42}, "work_function_eV": {"clean": 4.74, "with_it": 4.17}, "largest_move_of_a_slab_atom_Å": 0.15, "wavenumbers_cm-1": "45i 21 30 37 53 64 76 93 100 109 127 173 177 207 220 243 250 273 299 311 330 345 415 441 494 524 692 805 870 893 919 973 990 1028 1072 1082 1128 1142 1171 1214 1266 1284 1338 1355 1372 1387 1397 1417 1419 1427 1434 1437 1443 1448 2879 2915 2930 2933 2943 2983 3000 3002 3011 3028 3047 3082", "structure_Å": "C1 0.00 0.00 3.43; H2 -0.22 -1.05 3.20; H3 0.09 0.10 4.53; H4 -0.84 0.61 3.08; C5 1.30 0.42 2.75; H6 1.19 0.29 1.66; C7 1.56 1.89 3.04; H8 0.63 2.43 2.78; H9 1.74 2.02 4.13; N10 2.66 2.59 2.31; C11 2.55 4.03 2.67; H12 2.56 4.13 3.77; H13 3.39 4.58 2.24; H14 1.61 4.43 2.28; C15 4.00 2.11 2.74; H16 4.11 2.23 3.83; H17 4.12 1.05 2.48; H18 4.77 2.71 2.23; O19 2.38 -0.42 3.21; Si20 2.87 -1.78 2.38; I21 5.79 -3.09 2.64; I22 1.41 -3.75 3.12; Si(s) 2.56 2.44 0.14; Si(s) 2.59 -1.44 0.01; Si(s) 5.87 -3.32 0.02"}}, "notes": ["Whatever has over nine atoms other than H is in a wider cell than the rest. Each energy is taken against its own cell's clean slab."], "run_times": ["a search for a fragment's poses with the learned potential PET-MAD (166 atoms): 1,281 s on 16 vCPUs (AMD EPYC).", "a search for a step's saddles with the learned potential PET-MAD (166 atoms): 2,777 s on 16 vCPUs (AMD EPYC).", "rev-vdW-DF2 search for a saddle and its ends in our DFT code, with the learned potential PET-MAD choosing the steps, 2 runs (166 atoms): 2,151 to 5,212 s each on 16 vCPUs (Intel Xeon).", "rev-vdW-DF2 relaxation of a slab in our DFT code (144 atoms): 56 s on 16 vCPUs (AMD EPYC).", "rev-vdW-DF2 single point on a slab in our DFT code, with a search for lower electronic states, 3 runs (144 to 166 atoms): 43 to 505 s each on 16 vCPUs (AMD EPYC).", "r²SCAN+rVV10 single point on a slab in our DFT code, with a search for lower electronic states, 2 runs (144 to 166 atoms): 229 to 287 s each on 16 vCPUs (AMD EPYC).", "optB88-vdW single point on a slab in our DFT code, with a search for lower electronic states, 2 runs (144 to 166 atoms): 49 to 102 s each on 16 vCPUs (AMD EPYC).", "RPBE single point on a slab in our DFT code, with a search for lower electronic states, 2 runs (144 to 166 atoms): 35 to 73 s each on 16 vCPUs (AMD EPYC, Intel Xeon).", "searches for saddles and their ends with a learned potential, and not DFT (166 atoms): 29 s on one shared H100.", "rev-vdW-DF2 force constants of an adsorbate by finite differences in our DFT code, 4 runs (166 atoms): 1,053 to 2,943 s each on 16 vCPUs (AMD EPYC, Intel Xeon)."]}